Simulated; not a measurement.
{"formula": "Mn3Al2Si3O12", "space_group": "Ia-3d", "property": "relaxed structure and ground state", "method": {"name": "revPBE", "program": "dft", "in_general": "The crystal is relaxed with density functional theory in a plane-wave PAW code, using revPBE, a GGA functional, with spin. DFT starts from a learned potential's guess (PET-MAD or PET-OMat) where that lies near the starting structure, and from the starting structure too where the guess goes far. A few collinear magnetic orders are tried wherever a moment survives, and the relaxation keeps the starting symmetry unless such an order lowers it. All this is at 0 K, for perfectly ordered crystals, without zero-point energy, spin–orbit coupling, a Hubbard U or long-range dispersion forces."}, "structure": {"cell": {"a": 11.812}, "sites": [["Mn", "24c", 0.125, 0, 0.25], ["Al", "16a", 0, 0, 0], ["Si", "24d", 0.375, 0, 0.25], ["O", "96h", 0.0346, 0.0463, 0.6525]], "relaxed_in": "revPBE", "starting_structure": "a measured one from the Crystallography Open Database", "before_relaxation": {"space_group": "Ia-3d", "cell": {"a": 11.615}, "sites": [["Mn", "24c", 0.125, 0, 0.25], ["Al", "16a", 0, 0, 0], ["Si", "24d", 0.375, 0, 0.25], ["O", "96h", 0.0348, 0.0479, 0.6523]]}}, "values": {"volume_Å3_per_atom": 10.3, "density_g_per_cm3": 3.99, "formation_energy_eV_per_atom": -2.255, "band_gap_eV": 2.61, "least_direct_gap_eV": 2.63, "magnetic_order": "antiferromagnetic", "net_spin_moment_μB_per_formula_unit": 0.0, "largest_atomic_spin_moment_μB": 4.28}, "measured": ["Measured at 298 K: a = 11.615 Å (Rodehorst et al., American Mineralogist 87, 542, 2002; COD 9002692). The relaxed volume is 5.2% larger. In the measured cell, the relaxed fractional coordinates put every atom within 0.02 Å of its measured place."], "notes_on_the_results": {"notes": ["Relaxed Mn₃Al₂Si₃O₁₂: space group Ia-3d, 80 atoms in the primitive cell, 10.30 Å³ per atom, 3.99 g/cm³", "Neighbours: Mn has 8 O (4 at 2.28 and 4 at 2.46 Å). Al has 6 O at 1.93 Å [AlO₆ octahedron]. Si has 4 O at 1.66 Å [SiO₄ tetrahedron, angles 100 to 114°]. O has 1 Si at 1.66 Å, 1 Al at 1.93 Å (Si–O–Al 134°) and 2 Mn at 2.28 and 2.46 Å. The shortest Mn–Si distance is 2.95 Å, Mn–Al 3.30 Å, Al–Si 3.30 Å, Mn–Mn 3.62 Å and Si–Si 3.62 Å.", "Formation energy: −2.255 eV per atom, from α-Mn (space group I-43m, taken as ferrimagnetic, unlike the real metal), fcc Al (space group Fm-3m), Si (space group Fd-3m) and O₂ molecules.", "Magnetism: antiferromagnetic, with no net moment. Spins are opposed in 2/3 of the Mn–Mn pairs at 3.62 Å. The moments within atomic spheres, whose radii are about 0.4 of each atom's shortest bond and so grow with it, are Mn ±4.28; O ±0.04 and 0.00 μB.", "This is the lowest state found from 21 collinear starts. On the structure relaxed from parallel spins, rougher runs with fewer k-points give the states these energies in meV per Mn, by the share of Mn–Mn pairs that are opposed: this order (2/3 at 3.62 Å, 1/3 at 5.52 Å, all at 5.91 Å and half at 6.60 Å), −11.3; 2/3 at 3.62 Å, 1/3 at 5.52 Å, 2/3 at 5.91 Å and 2/3 at 6.60 Å, −11.3; 2/3 at 3.62 Å, 5/12 at 5.52 Å, 2/3 at 5.91 Å and half at 6.60 Å, −10.6; 2/3 at 3.62 Å, 1/3 at 5.52 Å, 2/3 at 5.91 Å and 1/3 at 6.60 Å, −10.5; parallel, 0. With the full k-points, and relaxed only where that promised a gain, this state lies 11.3 meV per Mn below parallel spins. Relaxing this order promised next to no gain, so its structure is the one to which the parallel start relaxed. The list leaves out further states, from −10.2 up.", "Band gap (revPBE): 2.61 eV, indirect, from N to Γ. The least direct gap is 2.63 eV, at N."]}, "run_times": {"this_calculation": ["The learned potential PET-OMat, first guess at the structure, which DFT may not use (80 atoms): 19 s on 4 vCPUs (Intel Xeon).", "revPBE single point, 12 runs (spin-polarised): from 12 s (80 atoms, 3×3×3 k-mesh) to 79 s (80 atoms, 4×4×4 k-mesh) on 16 vCPUs, summing to 6.7 min.", "revPBE single point, 14 runs (80 atoms, 2×2×2 k-mesh, spin-polarised, light settings): 25 to 38 s each on 4 vCPUs (AMD EPYC), summing to 7.7 min.", "revPBE relaxation (80 atoms, 3×3×3 k-mesh, spin-polarised, 6 steps): 22 s on 16 vCPUs (AMD EPYC).", "revPBE single point with band energies, 2 runs (80 atoms, 4×4×4 k-mesh, spin-polarised): 1.9 min (bands at 13 k-points) and 2.6 min (bands at 9 k-points) on 16 vCPUs.", "Together these used 3.6 vCPU-hours."]}}